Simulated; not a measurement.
{"formula": "NbP2Se6", "space_group": "P1", "property": "magnetic ground state among collinear orders", "method": {"name": "r²SCAN+rVV10", "program": "dft", "known_error": "On insulators without a U in our tests, it told rightly whether a magnet has a net moment or is an antiferromagnet in 124 of 135, missed measured ordered moments by 0.4 μB on average, and gave an order to 9 of 22 that really have none. Its competing phases and elements may have used any of our builds. Put on one zero, their energies agreed within 0.13 meV per atom in nine of ten, but about one magnetic run in fifty ended in another state."}, "notes": ["The moments are spins alone, and a site's is that within a sphere whose radius is about 0.4 of its atom's shortest bond.", "Without a U, the gap in r²SCAN+rVV10 of a compound with moments on an open d shell can be several times too narrow."], "caution": "Some of these results are doubtful; see the notes after them.", "values": {"magnetic_order": "ferromagnetic", "kind_of_order_is_decided_in_this_method": false, "net_moment_μB_per_formula_unit": 1.0, "magnetisation_T": 0.05, "site_moments_μB": {"Nb": 0.62}, "list_of_orders_from_another_structure_or_filling": [{"order": "spins opposed in 1/3 of the Nb–Nb pairs at 6.37 Å and 1/6 at 7.53 Å", "energy_meV_per_magnetic_atom": -16.6}, {"order": "spins opposed in 2/3 of the Nb–Nb pairs at 6.37 Å and 1/3 at 7.53 Å", "energy_meV_per_magnetic_atom": -13.7}, {"order": "spins opposed in 2/3 of the Nb–Nb pairs at 6.37 Å and 2/3 at 7.53 Å", "energy_meV_per_magnetic_atom": -13.1}, {"order": "parallel spins", "energy_meV_per_magnetic_atom": 0}]}, "structure": {"cell": {"a": 6.322, "b": 6.403, "c": 7.506, "alpha": 65.15, "beta": 65.25, "gamma": 60.44}, "sites": [["Nb", "1a", 0, 0, 0], ["P", "1a", 0.6291, 0.5879, 0.1646], ["P", "1a", 0.7304, 0.6987, 0.8297], ["Se", "1a", 0.0848, 0.3825, 0.7405], ["Se", "1a", 0.2516, 0.8746, 0.2546], ["Se", "1a", 0.4156, 0.7461, 0.7475], ["Se", "1a", 0.6155, 0.2143, 0.2565], ["Se", "1a", 0.796, 0.0425, 0.7402], ["Se", "1a", 0.9247, 0.5764, 0.2484]], "relaxed_in": "r²SCAN+rVV10", "starting_structure": "a calculated one from the Alexandria database"}, "ground_state": {"method": "r²SCAN+rVV10", "program": "dft", "energy_above_hull_meV_per_atom": 41}, "notes_on_the_results": {"notes": ["By their coarse meshes of k-points, the list's energies can be several meV off.", "The runs in the list of orders had another structure, spin state or filling of the orbitals than the ground state, so their energies don't measure the coupling of its spins.", "The crystal's relaxation began in space group R3 with 9 atoms in the primitive cell, and didn't keep that symmetry.", "The magnetic order is undecided, since an order that lay near or below parallel spins in rougher runs has no final run on this structure. The values are for the lowest that has one.", "This is the lowest state found from 15 collinear starts. The list's distances and energies, per Nb, are from rougher runs with fewer k-points, on one structure from earlier in the search, far from the final one. With the two compared states relaxed and with the full k-points, the best other state lies 1.6 meV per Nb higher. The list leaves out further states, from +5.8 up. In the list, the state at 0 is a metal.", "Parallel spins gain 160 meV per Nb by a distortion that changes the crystal's symmetry, to which an opposed order led.", "Another order, which lay 13.1 meV per Nb below parallel spins in the rougher runs, has no final run on this state's structure. So their lead may be smaller."]}}